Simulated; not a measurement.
{"formula": "Ni8Al2As", "space_group": "Immm", "property": "optical response and colour of a metal", "method": {"name": "r²SCAN", "program": "dft", "known_error": "In our tests on 21 metals, its reflectance near 633 nm missed the measured one by 4 percentage points in the median, but by 19 to 28 in copper, TiN and AuAl₂, and in an earlier test by 38 in VN."}, "notes": ["The spectrum is that of independent particles, without local fields or spin–orbit coupling. The free electrons' damping isn't calculated, but taken as 0.1 eV. The transitions between bands are smeared by 0.1 eV, and their lifetimes, which would smooth peaks and dips, are left out.", "A reflectance is a flat surface's at normal incidence, and the colour is that of its mirror reflection in daylight. They and ε are means over polarisations. The film is free-standing and has that mean ε, and the sunlight is AM1.5G. The sphere is far smaller than the wavelength, and a value for a range is a mean over photon energy.", "The lowest plasmon is taken as the first energy at which ε₁ rises through zero with an ε₂ under 2, or under 5 if that zero is sharp. The strongest peak of energy loss can lie far higher. Over 8 eV ε₁ often grazes zero, so the plasmon can be many eV wide, and another zero could have counted. Its energy hasn't been tested against measurement."], "structure": {"cell": {"a": 4.046, "b": 5.156, "c": 12.217}, "sites": [["Ni", "4g", 0, 0.2584, 0], ["Ni", "4i", 0, 0, 0.1799], ["Ni", "8l", 0, 0.2395, 0.3544], ["Al", "4j", 0.5, 0, 0.3151], ["As", "2b", 0, 0.5, 0.5]], "relaxed_in": "r²SCAN", "starting_structure": "a calculated one from the Alexandria database"}, "values": {"unscreened_plasma_energy_of_free_electrons_eV": 3.77, "least_unscreened_plasma_energy_over_polarisations_eV": 3.05, "polarisation_of_plasmon_and_onset": "along a", "lowest_plasmon_eV": 17.23, "interband_onset_eV": null, "reflectance_percent": {"450 nm": 49, "550 nm": 56, "633 nm": 60, "650 nm": 61}, "permittivity_at_633_nm": {"ε1": -6.5, "ε2": 17}, "interband_ε2": {"0.5 eV": 82, "0.75 eV": 49, "1 eV": 43, "1.25 eV": 35, "1.5 eV": 25, "2 eV": 17, "3 eV": 9.3, "5 eV": 7.4}, "plasmonic_quality_−ε1/ε2_at_633_nm": 0.38, "colour_CIELAB": {"L*": 80, "a*": 1, "b*": 7, "C*": 7}, "sunlight_absorbed_by_an_opaque_piece_percent": 38, "daylight_through_a_10_nm_film_percent": 30, "width_of_hyperbolic_range_eV": 0.0, "absorption_of_a_small_sphere_in_water_um2_per_um3": {"400 to 700 nm": 22, "700 to 1350 nm": 4.8}, "mean_interband_ε2_from_800_to_2500_nm": 43}, "ground_state": {"method": "r²SCAN", "program": "dft", "energy_above_hull_meV_per_atom": 92, "magnetic_order": "none"}, "notes_on_the_results": {"notes": ["The free electrons' plasma energy is 3.77 eV (4.2 along a, 3.1 along b and 3.9 along c). The plasmon is given for light polarised along a, where the crystal conducts best. That polarisation's ε₁ first rises through zero at 3.31 eV, but with an ε₂ of 8.3 that is too damped to count as a plasmon. The lowest zero that is sharp, or has little loss, is the plasmon at 17.23 eV.", "For light polarised along a, the ε₂ of the transitions between bands is already over 1 at 0.3 eV, the lowest energy that is looked at, so no onset is given. A clear window, in which it stays under 1 just above the plasmon, is looked for only where the plasmon lies under 5 eV.", "At 633 nm, depending on the polarisation, it reflects 58% along a, 64% along b and 58% along c, a contrast of 7 points by the unrounded values.", "The absorption of a small sphere of it in water has no strong, clear peak between 0.5 and 5 eV, but rises to 54 μm² per μm³ by 5 eV. The sphere's plasmon needs ε₁ near −3.5 and a small ε₂.", "From 5.90 eV to 6.65 eV, ε₁ is negative for one polarisation and positive for another, and that is the widest of several such stretches. But to count as hyperbolic it has to be larger in size than ε₂ in both, and no such range is 0.05 eV wide. Within that stretch it comes nearest at 6.15 eV, where ε is −1.3 + 7.1i along a, 0.30 + 6.8i along b and 1.3 + 6.9i along c."]}, "run_times": {"this_property": ["r²SCAN single point with independent-particle optics (11 atoms, 480 k-points, 240-point k-mesh for the optics, 167 bands, k·p interpolation between the k-points): 2.1 min on 4 vCPUs (AMD EPYC)."]}}